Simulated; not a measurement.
{"formula": "MgGeTe2", "space_group": "R-3m", "property": "point defect", "of": {"defect": "V on Mg's site"}, "method": {"name": "HSE06 supercell at one k-point, with the atoms held where r²SCAN+rVV10 left them after a search in PBEsol, and corrected for its size", "program": "VASP 6.6.1, with our DFT code for the band gap and the permittivities, and pydefect 0.10.1 for the correction", "known_error": "Twelve levels of V to Ni in five semiconductors, none an oxide or halide, lay 0.2 eV too near the valence band on average and up to 0.75."}, "notes": ["Charges from +3 to −1 were calculated, in a supercell of 48 atoms whose images lie 11.1 Å apart. There, at one mean-value k-point, away from Γ, VASP relaxed 27 defect structures with PBEsol, and then, with r²SCAN+rVV10, the best at each charge that the defect held. A relaxation stops, often at its first step in the second functional, once it is predicted to gain under 4 meV more in the first or 8 meV in the second, and that gain is counted. One that runs out of steps may have up to 50 meV left. The size correction (after Kumagai and Oba) uses a static permittivity of 61 to over 200 by axis.", "Where V has a partly filled d or f shell, its levels are less sure, since its structures and spins come from semilocal functionals, and a hybrid too can misplace such a shell.", "Only the nearest neighbours are listed, so longer bonds may be left out."], "caution": "The crystal's structure or ground state is in some doubt; see the notes after the results.", "values": {"host_band_gap_eV": 0.63, "stable_charges": [0], "transition_levels": []}, "structure": {"cell": {"a": 4.226, "c": 20.531}, "sites": [["Mg", "3a", 0, 0, 0], ["Ge", "3b", 0, 0, 0.5], ["Te", "6c", 0, 0, 0.2508]], "relaxed_in": "r²SCAN+rVV10", "starting_structure": "a calculated one from the Alexandria database"}, "ground_state": {"method": "r²SCAN+rVV10", "program": "our DFT code", "energy_above_hull_meV_per_atom": 80, "magnetic_order": "none"}, "notes_on_the_results": {"notes": ["VASP then ran HSE06 on four of the defect's structures and on the perfect cell, with the atoms held. Those are the states that were stable in r²SCAN or might become so, with any other spin that lay lowest in PBEsol but that neither of the two could hold, and the hybrid hasn't tested any other charge. The valence-band top is the perfect cell's highest level, moved by r²SCAN's step from its k-point to the true top, and the gap of 0.6 eV is HSE06's by our DFT code. These values leave out spin–orbit coupling, which narrows the ground state's gap by 0.07 eV.", "The defect is neutral at every Fermi level, with no level found in the gap. No positive state was found to be stable in the gap (though the crossing (+1/0) lies only 0.10 eV inside the valence band). No negative state was found to be stable in the gap.", "Counting from the valence-band top, the study from r²SCAN+rVV10's energies, in the same gap, has (+1/0) at 0.18 eV.", "At a charge of 0, with three unpaired electrons and 95% of the atoms' spin on one V, it has 6 Te at 2.90 Å, where Mg had 6 Te at 2.97 Å.", "The remaining notes are on the crystal's structure and ground state.", "In r²SCAN+rVV10, a gap as narrow as this crystal's is often half the real one, or less."]}, "run_times": {"this_property": ["Our DFT code, r²SCAN single point, 2 runs (4 atoms): 5 s (108 k-points) and 5 s (392 k-points) on 4 vCPUs (AMD EPYC).", "Our DFT code, r²SCAN single point with band energies, 5 runs (4 atoms): from 5 s (242 k-points, bands at 19 k-points) to 9 s (242 k-points, bands at 150 k-points) on 4 vCPUs, summing to 33 s.", "Our DFT code, HSE06 single point with band energies (4 atoms, 196 k-points, bands at 7 k-points): 70 s on 16 vCPUs (Intel Xeon).", "Our DFT code, r²SCAN DFPT Γ-point phonons, permittivity and Born charges with their ground state (4 atoms, 196 k-points, 784-point k-mesh for the density and further k-points of its own for the field's response): 92 s on 4 vCPUs (Intel Xeon).", "Our DFT code, r²SCAN DFPT Γ-point phonons with their ground state (4 atoms, 500 k-points): 17 s on 16 vCPUs (Intel Xeon).", "pydefect, finite-size charge corrections, 31 runs: 2 to 4 s each on 4 vCPUs (AMD EPYC), summing to 79 s.", "Its runs, timed or not, include those on the perfect crystal, and the semilocal search for the defect's structures."]}}